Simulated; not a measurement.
{"material": "amorphous Si₄₆Mg₂₂Al₁₇Zr₁₅ oxide", "nominal_atomic_percent": {"Al": 6.31, "Mg": 8.16, "O": 62.89, "Si": 17.07, "Zr": 5.57}, "how_its_cells_were_made": "The learned potential PET-MAD-S 1.6 cooled 6 melts of about 99 atoms (starting temperature 3700 to 4300 K) at 82 to 94 K/ps, with its pressure corrected to DFT's, to 45% of their starting temperature, and then to 300 K in a few ps. VASP, in r²SCAN+rVV10 without spin, then relaxed each glass's atoms and volume at 0 K. Springs kept the hot anions from pairing. So fast a quench leaves more disorder than a real glass has, and the composition may really crystallise or unmix.", "cell": "Number 1 of 6. One cell's values scatter about the glass's.", "atoms_in_the_cell": {"Al": 6, "Mg": 8, "O": 63, "Si": 17, "Zr": 6}, "structure": {"method": "A learned potential's quench, last relaxed in r²SCAN+rVV10 by our DFT code.", "cubic_cell_side_angstrom": 10.935, "positions_angstrom": {"Al": [[6.75, 3.31, 9.01], [8.28, 10.4, 4.54], [7.56, 8.5, 8.8], [7.14, 2.24, 2.54], [7.16, 0.81, 7.38], [4.19, 2.58, 7.25]], "Mg": [[6.48, 5.96, 6.99], [7.7, 7.59, 0.69], [4.93, 9.94, 8.15], [4.63, 6.4, 1.13], [9.43, 2.02, 1.22], [0.51, 0.07, 6.36], [1.49, 3.37, 7.9], [7.91, 0.14, 10.06]], "O": [[7.43, 10.22, 3.05], [9.7, 0.92, 10.58], [9.89, 5.4, 8.12], [1.84, 4.34, 9.81], [10.34, 5.1, 10.61], [5.9, 7.99, 9.24], [6.97, 10.15, 8.23], [0.39, 2.93, 0.83], [8.67, 1.8, 3.29], [3.73, 1.97, 5.46], [2.98, 4.59, 4.25], [4.13, 8.12, 1.75], [10.8, 0.8, 2.34], [4.07, 10.87, 9.58], [1.43, 0.72, 10.23], [4.68, 6.46, 7.54], [7.48, 6.11, 4.73], [9.92, 9.18, 6.92], [10.73, 0.15, 8.31], [4.75, 9.7, 6.11], [0.09, 2.57, 4.22], [3.53, 7.5, 4.93], [7.89, 3.58, 1.57], [1.2, 1.87, 6.59], [3.01, 2.17, 8.65], [8.03, 7.5, 2.52], [5.44, 1.3, 7.02], [2.64, 10.45, 1.69], [3.42, 8.43, 8.69], [2.52, 2.19, 3.08], [7.99, 4.45, 9.96], [8.46, 8.57, 4.91], [7.34, 4.19, 7.46], [3.29, 2.07, 0.23], [0.02, 2.77, 9.2], [7.29, 1.68, 8.99], [5.29, 5.16, 5.6], [7.15, 3.48, 4.92], [9.07, 9.36, 9.37], [1.97, 6.94, 7.18], [1.84, 9.68, 6.85], [5.06, 3.6, 8.52], [9.38, 4.25, 5.83], [10.11, 6.76, 5.92], [5.56, 1.96, 3.29], [7.86, 7.52, 7.27], [7.37, 1.06, 1.16], [4.16, 9.92, 3.76], [3.1, 3.93, 6.87], [8.45, 1.88, 6.69], [3.76, 4.57, 1.24], [5.97, 8.13, 4.31], [4.14, 6.11, 10.1], [5.25, 10.54, 1.54], [7.07, 0.13, 5.57], [0.7, 8.55, 8.89], [9.96, 0.09, 4.78], [8.47, 6.98, 9.85], [6.57, 5.96, 0.75], [5.9, 3.53, 10.79], [0.89, 4.68, 6.31], [5.77, 4.72, 3.05], [7.38, 9.52, 0.39]], "Si": [[3.06, 1.07, 9.85], [10.9, 1.16, 9.58], [4.5, 7.21, 8.96], [0.44, 3.86, 10.46], [1.99, 8.43, 7.8], [7.43, 7.56, 3.94], [4.54, 8.7, 4.84], [10.15, 1.35, 3.74], [7.06, 4.47, 0.49], [6.86, 10.48, 1.57], [4.0, 9.65, 2.07], [8.11, 3.37, 6.26], [9.1, 7.93, 6.3], [9.18, 5.58, 9.57], [6.41, 4.87, 4.5], [10.37, 9.46, 8.49], [10.36, 5.28, 6.55]], "Zr": [[1.7, 1.24, 1.57], [5.14, 0.64, 5.01], [3.24, 5.83, 6.06], [3.86, 3.97, 10.17], [4.06, 3.58, 2.91], [1.83, 2.97, 5.11]]}}, "density": {"method": "The volume that VASP's r²SCAN+rVV10 gave after the learned potential's quench.", "known_error": "It was 4% from the measured density (root mean square) in 45 oxide glasses and dense films.", "g_per_cm3": 3.03}, "thermal_conductivity": {"method": "Calculated by the harmonic theory of Allen and Feldman, in r²SCAN+rVV10 without spin, by our plane-wave PAW DFT code. That relaxed the cell's atoms again at its volume, to 0.003 eV/Å, and found its force constants by perturbation theory, at 500 eV and Γ. They were interpolated to 4×4×4 wavevectors, with the long-ranged forces of the Born charges. A mode's diffusivity sums its couplings to the others by the heat flux, and we gave that sum's delta function a Gaussian's standard deviation of 1.4 meV, which is four spacings of the lower half of the modes. The modes have Bose–Einstein statistics, and the structure is frozen at every temperature. Anharmonicity, the long free paths of sound waves, any electrons' heat and a film's interfaces are left out.", "known_error": "It usually reads low, and it failed its check on films. For about 55 bulk oxide glasses at room temperature, it gave a median 0.8 of the measured value, and 0.65 to 1.1 for eight in ten. About a quarter of those were measured as diffusivities, which we multiplied by our own heat capacities. For 19 oxide and nitride films the median was 0.8 too, but that range was 0.5 to 1.6, and it predicted the changes between one laboratory's films no better than assuming none. In–Zn and In–Ga–Zn oxides read 0.45 to 0.75, and no oxide of Hf or Zr could be checked. Other temperatures are nearly unchecked, and the cold values can be much lower still, as Si₃N₄'s was at 100 K.", "at_300_k_w_per_m_k": 0.89, "along_x_y_and_z_at_300_k_w_per_m_k": [0.85, 0.961, 0.859], "by_temperature_w_per_m_k": {"100 K": 0.416, "150 K": 0.599, "200 K": 0.73, "250 K": 0.823, "300 K": 0.89, "400 K": 0.978, "500 K": 1.03, "600 K": 1.06}}, "dielectric_response": {"method": "Perturbation theory in r²SCAN+rVV10 by our DFT code, on a shifted 2×2×2 mesh, with the ions' part from the harmonic modes at Γ. One soft mode can dominate that part in a cell.", "known_error": "These weren't themselves checked against measurements. In 356 oxide cells both constants were a median 2% above those of a method in VASP, whose static constant erred by about 25% against measured oxides. That one was 1.6 to 1.8 times too high for five of nine films with much La or Zr, and only 0.4 to 0.6 of the four highest measured constants, those of Nb₂O₅, SrTa₂O₆, LaLuO₃ and a bismuth borate.", "electronic_dielectric_constant": 2.72, "static_dielectric_constant": 8.07, "mean_born_charges_e": {"Al": 2.84, "Mg": 2.08, "O": -1.83, "Si": 3.2, "Zr": 4.57}}, "run_times": ["r²SCAN+rVV10 relaxation, perturbation theory with a field and Allen–Feldman sums in our DFT code (100 atoms): 395 s on 16 vCPUs (AMD EPYC)."]}